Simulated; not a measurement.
{"property": "formation energy and charge levels of a defect in a 2D semiconductor or insulator", "host": "monolayer ZrSe₂ (1T)", "formula": "ZrSe2", "defect": "Ti on a site of Zr beside a vacancy on a site of Se", "symbol": "Ti_Zr–v_Se", "series": ["Atoms on a site of Zr, beside a vacancy on a site of Se, in monolayer ZrSe₂, with what is put in changing", "Monolayers with Ti on the site of a cation beside a vacancy on the site of an anion, with the host changing"], "method": "Plane-wave PAW DFT in our DFT code, on a free-standing monolayer that repeats only in its plane, with no symmetry and no vibrations. r²SCAN+rVV10 made 65 rough relaxations in a cell of 36 sites at one k-point, from different sites, remade bonds, random moves and net spins, and from the lowest neutral shapes among 120 relaxations in a learned potential. The search had no starts from the learned potential PET-MAD. In 3,051 other cases its starts gave a neutral form over 0.1 eV (4% of a typical gap) below the other first starts' in 1.0%, and such a form of another defect in 2.4%. That test covered only neutral states. r²SCAN+rVV10 relaxed the lowest few at each charge in the main cell of 108 sites at Γ, and HSE06, which has no dispersion here, relaxed the lowest few of those, and each charge's shape at the next. r²SCAN+rVV10 also tried HSE06's lowest. rev-vdW-DF2 relaxed only r²SCAN+rVV10's lowest, or failing that HSE06's. Each of these three functionals has its own lattice, which is held. Forces were brought under 0.025 eV/Å. The charges from −2 to +2 were tried. The screened hybrid is a single point on HSE06's structure. It is r²SCAN with a share of exact exchange that follows the sheet's calculated screening, from 7% at short range to 100% at long range. Spin–orbit coupling is only in the values that name it, which are single points with any moment along the normal. Each listed charge's lowest state in the main cell was tested by our DFT code's search for lower electronic states. A charged cell is corrected to a lone defect by our own form of the dielectric-slab correction (after Komsa and others, Phys. Rev. X 4, 031044), with r²SCAN+rVV10's static polarisabilities and the far atoms' potentials.", "lab_check_and_known_error": "This kind missed its lab check for levels, sites and ionisation energies, and passed it for the type of doping. The levels were measured by tunnelling in Mo and W dichalcogenides on substrates, while these sheets are free, and are themselves uncertain by 0.1 to 0.35 eV. With spin–orbit shifts added, HSE06's one-electron levels missed 21 measured depths by 0.30 eV on average (14% of the gap, against a mark of 10%), mostly by being shallower, and ordered 87% of clearly different pairs rightly. Its charge transition levels missed 12 by 0.29 eV (15%), the screened hybrid's by 0.27 (14%), and both ordered only 55% rightly. HSE06 had the measured type of doping in 24 of 26 cases, and the site, shape or spin in 10 of 14, some of them measured on thicker crystals, and two hosts' ionisation energies missed by 3% on average. Before doubtful measurements were set aside those were 25 of 29, 10 of 15 and, for three hosts, 6%. No formation energy was checked against a measurement. In r²SCAN+rVV10, and mostly in Mo and W dichalcogenides, a cell about twice as large moved formation energies and levels by 0.02 eV on average (under 1% of the mean energy or gap), though a shallow carrier's can move by 0.2. In that functional VASP repeated 49 formation energies to 0.02 eV on average (0.7% of their mean size), and 99 levels to under 0.01 eV (0.3% of the gap). In 59 cases from across this kind, a search with three times the starts found an HSE06 state that was over 0.1 eV lower (4% of a typical gap) at 10 of 195 charges, by up to 0.85 eV, though at none in a Mo or W dichalcogenide.", "definitions": "A defect counts as named while its guests stay near their sites and no other atom leaves its own by most of a bond. Other defects of the same atoms, such as swaps, weren't searched in full. Charge transition levels are thermodynamic, between the lowest shapes and spins found at each charge, and include the weakly screened energy of charging a sheet in vacuum. Of the band gaps, only the screened hybrid's and G₀W₀'s have that energy too, so a level just beyond another method's edge (a negative depth) can be inside a free sheet's gap. The screened hybrid's depths can be a few tenths of an eV too large, as its gap is mostly wider than G₀W₀'s and lacks spin–orbit coupling. A substrate or a dielectric would narrow the gap, and make donors and acceptors shallower. A carrier spreads over the cell if its mean weight on the outer half of the atoms is over 60% of that on all. A charge that is only such a carrier isn't counted, and a method that doesn't hold a charge has no value for its levels. A defect that is positive at mid-gap acts as a donor, and one that is negative as an acceptor, while a neutral one may still be a deep trap. There two charges are given where a level lies within 0.1 eV, and a neutral defect's spread carrier counts as given up. The screening length is 2π times the in-plane polarisability. One-electron levels are Kohn–Sham eigenvalues above that method's valence band, aligned by the far atoms with no charge correction. They're among the ten bands on either side of the last filled one, less those that spread over the cell. Without spin or spin–orbit coupling each holds two electrons. HSE06's solid reservoirs have r²SCAN+rVV10's cells, which are scaled to its own minimum unless they hold layers, chains or molecules. In a limit that is rich in one of the host's elements, the monolayer sets the other's, and no further compound is considered. A method in which the monolayer is unstable against its elements has no such limits. Heights count from the bent sheet, and nearest atoms are in Å from the defect's middle, with z along the normal. Moments are Hirshfeld's. A small v is a vacancy.", "notes": ["Ti_Zr–v_Se(0) has a spin that may depend on the cell and its k-point, since carriers spread over the cell.", "At the charge -1, HSE06 didn't hold a further electron at the defect.", "At the charge -2, r²SCAN+rVV10 didn't hold a further electron at the defect.", "In HSE06 and the screened hybrid the charge +1 is stable over less than 0.15 eV, which is within the method's error."], "host_values": {"lattice_constants_Å": {"HSE06": [3.792], "r²SCAN+rVV10": [3.793], "rev-vdW-DF2": [3.777]}, "bonds_in_HSE06_Å": {"Zr–Se": [2.69]}, "band_gap_eV": {"HSE06": 1.21, "screened hybrid": 1.82, "r²SCAN+rVV10": 0.84, "rev-vdW-DF2": 0.46, "r²SCAN+rVV10 with spin–orbit coupling": 0.69, "G₀W₀ from r²SCAN, on HSE06's structure": 1.74}, "valence_band_from_the_vacuum_eV": {"HSE06": -6.18, "screened hybrid": -6.5, "r²SCAN+rVV10": -5.99, "rev-vdW-DF2": -5.76, "r²SCAN+rVV10 with spin–orbit coupling": -5.83}, "static_screening_length_in_r²SCAN+rVV10_Å": 169.1, "carriers_trapped_by_the_perfect_sheet": {"about": "In the same cells and methods, the sheet with no defect was searched for a pair of holes or of electrons that traps itself, from joined atoms and broken bonds, and in HSE06 for a single carrier, from a few distortions. A positive depth means that they are lower trapped than in the band, and a negative one that the state is metastable. No barrier to trapping was calculated, and none of this was checked against a measurement.", "states": [{"carriers": "two holes", "structure_in_HSE06": "Of the host's atoms, these have drawn together: Se–Se from 3.79 to 2.39 Å. Of the host's atoms, these have drawn apart: Se–Zr from 2.69 to 3.69 Å (×2). The sheet bends by 0.3 Å across the cell.", "transition": "(+2/0)", "above_the_valence_band_eV": {"HSE06": -0.48, "screened hybrid": -0.25, "r²SCAN+rVV10": -0.73}}]}, "formation_energy_eV_per_formula_unit": {"HSE06": -4.71, "r²SCAN+rVV10": -4.49, "rev-vdW-DF2": -3.9}}, "formation_energy_when_neutral_eV": {"caution": "Some of these results are doubtful; see the notes after them.", "from hcp Ti, hcp Zr and solid Se (P3_121)": {"HSE06": 3.33, "r²SCAN+rVV10": 3.44, "rev-vdW-DF2": 2.74}, "on the two limits": "They are lower bounds, since a guest's own compounds with the host's elements may form first, which can raise them by several eV.", "Zr-rich, with Ti from hcp Ti": {"HSE06": 0.98, "r²SCAN+rVV10": 1.19, "rev-vdW-DF2": 0.79}, "Se-rich, with Ti from hcp Ti": {"HSE06": -1.38, "r²SCAN+rVV10": -1.05, "rev-vdW-DF2": -1.16}, "notes_on_the_results": {"caution": ["A carrier spreads over the cell, so this value depends on the cell's size. In r²SCAN+rVV10 it moves by +0.26 eV from Γ to the zone's boundary."]}}, "energy_to_part_it_into_its_two_neutral_defects_eV": {"HSE06": 0.54, "r²SCAN+rVV10": 0.35, "rev-vdW-DF2": 0.31}, "charge_with_the_Fermi_level_at_mid_gap": {"HSE06": "+2", "screened hybrid": "+2", "r²SCAN+rVV10": "+2 or +1", "rev-vdW-DF2": "+1"}, "charges_stable_within_the_gap": {"HSE06": [2, 1, 0], "screened hybrid": [2, 1, 0]}, "charge_transition_levels": [{"transition": "(+2/+1)", "caution": "Some of these results are doubtful; see the notes after them.", "from_the_vacuum_eV": {"HSE06": -5.41, "screened hybrid": -5.43, "r²SCAN+rVV10": -5.55, "rev-vdW-DF2": -5.7, "r²SCAN+rVV10 with spin–orbit coupling": -5.55}, "above_the_valence_band_eV": {"HSE06": 0.77, "screened hybrid": 1.06, "r²SCAN+rVV10": 0.44, "rev-vdW-DF2": 0.06, "r²SCAN+rVV10 with spin–orbit coupling": 0.29}, "below_the_conduction_band_eV": {"HSE06": 0.43, "screened hybrid": 0.76, "r²SCAN+rVV10": 0.4, "rev-vdW-DF2": 0.39, "r²SCAN+rVV10 with spin–orbit coupling": 0.4}, "notes_on_the_results": {"caution": ["A carrier spreads over the cell, so this is a shallow, band-like level whose depth is mostly set by the cell's size, above all in the screened hybrid. In r²SCAN+rVV10 it moves by +0.06 eV from Γ to the zone's boundary."]}}, {"transition": "(+1/0)", "caution": "Some of these results are doubtful; see the notes after them.", "from_the_vacuum_eV": {"HSE06": -5.38, "screened hybrid": -5.3, "r²SCAN+rVV10": -5.3, "rev-vdW-DF2": -5.44, "r²SCAN+rVV10 with spin–orbit coupling": -5.29}, "above_the_valence_band_eV": {"HSE06": 0.8, "screened hybrid": 1.2, "r²SCAN+rVV10": 0.69, "rev-vdW-DF2": 0.32, "r²SCAN+rVV10 with spin–orbit coupling": 0.54}, "below_the_conduction_band_eV": {"HSE06": 0.41, "screened hybrid": 0.62, "r²SCAN+rVV10": 0.15, "rev-vdW-DF2": 0.14, "r²SCAN+rVV10 with spin–orbit coupling": 0.15}, "notes_on_the_results": {"caution": ["A carrier spreads over the cell, so this is a shallow, band-like level whose depth is mostly set by the cell's size, above all in the screened hybrid. In r²SCAN+rVV10 it moves by +0.02 eV from Γ to the zone's boundary."]}}], "agreement_of_the_methods": "HSE06, r²SCAN+rVV10 and rev-vdW-DF2 agree on the sign of the formation energy from the elements, and span 0.70 eV, or 20% of the largest. HSE06, screened hybrid, r²SCAN+rVV10 and rev-vdW-DF2 disagree on its charge at mid-gap, though a level lies close to there. From the vacuum, the 4 functionals' (+2/+1) levels span 0.29 eV, or 24% of HSE06's gap. From the vacuum, the 4 functionals' (+1/0) levels span 0.14 eV, or 12% of HSE06's gap.", "states": [{"charge": 2, "method": "HSE06", "net_spin_μB": 0, "structure": "One Ti lies 0.25 Å along the normal and 0.41 Å sideways from a site of Zr, with 5 Se at 2.35, 2.50 (×2) and 2.56 (×2) Å and 4 Zr at 3.57 (×2) and 3.80 (×2) Å. A site of Se is empty, and around it Zr–Zr is 4.34 Å, against 3.79 Å in the perfect sheet. The two sites are 2.69 Å apart. The sheet bends by 0.2 Å across the cell.", "Bader_charges_e": ["Ti +1.74"], "one_electron_levels_in_the_gap_eV": {"HSE06": [], "r²SCAN+rVV10 with spin–orbit coupling": []}, "charge_correction_eV": 1.61, "nearest_atoms": ["Ti 0.00 -1.30 -0.37", "Se 0.00 -3.22 -1.72", "Se 1.72 -1.91 1.34", "Se -1.73 -1.91 1.34", "Se 1.73 0.16 -1.57", "Se -1.72 0.16 -1.57", "Zr 2.17 2.54 -0.43", "Zr -2.17 2.54 -0.44", "Zr 1.95 -4.26 0.00", "Zr -1.95 -4.26 0.00", "Se -1.88 4.46 1.33", "Se 1.88 4.46 1.34", "Se 3.68 1.35 1.37", "Se -3.68 1.35 1.36", "Zr 3.77 -0.90 -0.15", "Zr -3.77 -0.90 -0.16", "Se 0.00 3.43 -1.71"]}, {"charge": 1, "method": "HSE06", "net_spin_μB": 1, "structure": "One Ti lies 0.24 Å along the normal and 0.41 Å sideways from a site of Zr, with 5 Se at 2.36, 2.50 (×2) and 2.56 (×2) Å and 4 Zr at 3.56 (×2) and 3.79 (×2) Å. A site of Se is empty, and around it Zr–Zr is 4.34 Å, against 3.79 Å in the perfect sheet. The two sites are 2.69 Å apart. The sheet bends by 0.2 Å across the cell.", "Bader_charges_e": ["Ti +1.74"], "electrons_spread_over_the_cell": 1, "one_electron_levels_in_the_gap_eV": {"HSE06": [], "r²SCAN+rVV10 with spin–orbit coupling": []}, "charge_correction_eV": 0.43, "nearest_atoms": ["Ti 0.00 -1.30 -0.35", "Se 0.00 -3.21 -1.72", "Se -1.73 -1.91 1.35", "Se 1.73 -1.91 1.35", "Se 1.73 0.16 -1.55", "Se -1.73 0.16 -1.55", "Zr 2.17 2.54 -0.42", "Zr -2.17 2.54 -0.42", "Zr 1.94 -4.26 0.00", "Zr -1.94 -4.26 0.00", "Se 1.88 4.47 1.35", "Se -1.89 4.47 1.35", "Se 3.69 1.35 1.38", "Se -3.69 1.35 1.37", "Zr -3.77 -0.90 -0.13", "Zr 3.77 -0.90 -0.13", "Se 0.00 3.43 -1.69"]}, {"charge": 0, "method": "HSE06", "net_spin_μB": 2, "structure": "One Ti lies 0.18 Å along the normal and 0.34 Å sideways from a site of Zr, with 5 Se at 2.49, 2.54, 2.58, 2.61 and 2.63 Å and 4 Zr at 3.44, 3.58 and 3.76 (×2) Å. A site of Se is empty, and around it Zr–Zr is 4.37 Å, against 3.79 Å in the perfect sheet. The two sites are 2.69 Å apart. The sheet bends by 0.2 Å across the cell.", "largest_moments_μB": ["Ti 0.83", "Zr 0.10"], "Bader_charges_e": ["Ti +1.63"], "electrons_spread_over_the_cell": 1, "one_electron_levels_in_the_gap_eV": {"HSE06": ["0.14: up, filled, 44% on Se, 41% on Ti, 15% on Zr"], "r²SCAN+rVV10 with spin–orbit coupling": []}, "nearest_atoms": ["Ti -0.01 -1.27 -0.30", "Se 1.78 -1.96 1.37", "Se 0.02 -3.30 -1.74", "Se -1.81 -2.00 1.44", "Se -1.76 0.15 -1.55", "Se 1.77 0.15 -1.62", "Zr -2.18 2.51 -0.41", "Zr 2.19 2.50 -0.46", "Zr -1.85 -4.16 -0.05", "Zr 1.92 -4.27 -0.06", "Se 1.90 4.42 1.33", "Se -1.88 4.44 1.36", "Se 3.71 1.33 1.34", "Se -3.69 1.34 1.40", "Zr 3.74 -0.92 -0.16", "Zr -3.75 -0.93 -0.07", "Se -0.01 3.40 -1.69"], "next_states_found": [{"higher_by_eV": {"HSE06": 0.23}, "net_spin_μB": 0, "structure": "One Ti lies 0.23 Å along the normal and 0.42 Å sideways from a site of Zr, with 5 Se at 2.36, 2.50 (×2) and 2.56 (×2) Å and 4 Zr at 3.56 (×2) and 3.79 (×2) Å. A site of Se is empty, and around it Zr–Zr is 4.36 Å, against 3.79 Å in the perfect sheet. The two sites are 2.69 Å apart. The sheet bends by 0.2 Å across the cell."}, {"higher_by_eV": {"HSE06": 0.23}, "net_spin_μB": 2, "structure": "One Ti lies 0.24 Å along the normal and 0.41 Å sideways from a site of Zr, with 5 Se at 2.36, 2.51 (×2) and 2.56 (×2) Å and 4 Zr at 3.56 (×2) and 3.79 (×2) Å. A site of Se is empty, and around it Zr–Zr is 4.35 Å, against 3.79 Å in the perfect sheet. The two sites are 2.69 Å apart. The sheet bends by 0.2 Å across the cell."}]}], "run_times": ["r²SCAN+rVV10 single point in our DFT code (36 atoms): 15 s on 4 vCPUs (AMD EPYC).", "r²SCAN+rVV10 rough relaxations of the search, up to eight in turn, in our DFT code, 14 runs (35 atoms): 75 to 1,258 s each on 4 vCPUs (AMD EPYC 9755).", "relaxations with a learned potential, and not DFT (35 atoms): 2 s on one shared H100.", "r²SCAN+rVV10 single point in our DFT code, 5 runs (107 to 108 atoms): 42 to 279 s each on 16 vCPUs (AMD EPYC, AMD EPYC 9755).", "r²SCAN+rVV10 relaxation in our DFT code, 8 runs (107 atoms): 186 to 1,344 s each on 16 vCPUs (AMD EPYC 9755).", "HSE06 single point in our DFT code (108 atoms): 16 s on one H200.", "HSE06 relaxation in our DFT code, 6 runs (107 atoms): 14 to 39 s each on one H100.", "HSE06 search for a lower electronic state in our DFT code, 4 runs (107 atoms): 44 to 137 s each on one H100.", "r²SCAN+rVV10 search for a lower electronic state in our DFT code, 4 runs (107 atoms): 391 to 1,438 s each on 16 vCPUs (AMD EPYC 9755, Intel Xeon 6975P-C).", "screened hybrid single point in our DFT code (108 atoms): 32 s on one H200.", "screened hybrid single point with a search for a lower electronic state in our DFT code, 3 runs (107 atoms): 52 to 183 s each on one H100.", "rev-vdW-DF2 single point in our DFT code (108 atoms): 57 s on 16 vCPUs (AMD EPYC).", "rev-vdW-DF2 relaxation with a search for a lower electronic state in our DFT code, 3 runs (107 atoms): 121 to 526 s each on 16 vCPUs (AMD EPYC 9755).", "r²SCAN+rVV10 spin–orbit single point in our DFT code (108 atoms): 15 s on one H200.", "r²SCAN+rVV10 spin–orbit single point with a search for a lower electronic state in our DFT code, 3 runs (107 atoms): 22 to 43 s each on one H100."]}